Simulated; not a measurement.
{"formula": "Sc3Mg3PdGe2", "space_group": "P-62m", "property": "optical response and colour of a metal", "method": {"name": "r²SCAN", "program": "dft", "known_error": "In our tests on 21 metals, its reflectance near 633 nm missed the measured one by 4 percentage points in the median, but by 19 to 28 in copper, TiN and AuAl₂, and in an earlier test by 38 in VN."}, "notes": ["The spectrum is that of independent particles, without local fields or spin–orbit coupling. The free electrons' damping isn't calculated, but taken as 0.1 eV. The transitions between bands are smeared by 0.1 eV, and their lifetimes, which would smooth peaks and dips, are left out.", "A reflectance is a flat surface's at normal incidence, and the colour is that of its mirror reflection in daylight. They and ε are means over polarisations. The film is free-standing and has that mean ε, and the sunlight is AM1.5G. The sphere is far smaller than the wavelength, and a value for a range is a mean over photon energy. The dip is the lowest clear local minimum from 390 to 750 nm, and its place is only rough.", "The lowest plasmon is taken as the first energy at which ε₁ rises through zero with an ε₂ under 2, or under 5 if that zero is sharp. The strongest peak of energy loss can lie far higher. Over 8 eV ε₁ often grazes zero, so the plasmon can be many eV wide, and another zero could have counted. Its energy hasn't been tested against measurement."], "values": {"unscreened_plasma_energy_of_free_electrons_eV": 2.43, "least_unscreened_plasma_energy_over_polarisations_eV": 1.63, "polarisation_of_plasmon_and_onset": "along c", "lowest_plasmon_eV": 14.84, "interband_onset_eV": null, "reflectance_percent": {"450 nm": 55, "550 nm": 50, "633 nm": 49, "650 nm": 50}, "permittivity_at_633_nm": {"ε1": 3.3, "ε2": 19}, "dip_in_reflectance": {"wavelength_nm": 590, "reflectance_percent": 48}, "interband_ε2": {"0.5 eV": 21, "0.75 eV": 34, "1 eV": 34, "1.25 eV": 22, "1.5 eV": 23, "2 eV": 18, "3 eV": 11, "5 eV": 8.3}, "colour_CIELAB": {"L*": 76, "a*": -2, "b*": -4, "C*": 4}, "sunlight_absorbed_by_an_opaque_piece_percent": 47, "daylight_through_a_10_nm_film_percent": 23, "width_of_hyperbolic_range_eV": 0.01, "absorption_of_a_small_sphere_in_water_um2_per_um3": {"400 to 700 nm": 15, "700 to 1350 nm": 5.3}, "mean_interband_ε2_from_800_to_2500_nm": 28}, "structure": {"cell": {"a": 7.03, "c": 4.04}, "sites": [["Sc", "3f", 0.4184, 0, 0], ["Mg", "3g", 0.7541, 0, 0.5], ["Pd", "1a", 0, 0, 0], ["Ge", "2d", "1/3", "2/3", 0.5]], "relaxed_in": "r²SCAN", "starting_structure": "a guess, made by putting other elements into another crystal's structure, and relaxing or resizing it with learned potentials"}, "ground_state": {"method": "r²SCAN", "program": "dft", "energy_above_hull_meV_per_atom": 0, "magnetic_order": "none"}, "notes_on_the_results": {"notes": ["The free electrons' plasma energy is 2.43 eV (1.6 across c and 3.5 along c). The plasmon is given for light polarised along c, where the crystal conducts best. That polarisation's ε₁ first rises through zero at 0.66 eV, but with an ε₂ of 27 that is too damped to count as a plasmon. The lowest zero that is sharp, or has little loss, is the plasmon at 14.84 eV.", "Up to 8 eV, the mean ε₂ of the transitions between bands has local peaks of 43 at 0.9 eV and 12 at 4.0 eV. For light polarised along c, the ε₂ of the transitions between bands is already over 1 at 0.3 eV, the lowest energy that is looked at, so no onset is given. A clear window, in which it stays under 1 just above the plasmon, is looked for only where the plasmon lies under 5 eV.", "At 633 nm, by axis, ε is 3.3 + 23i across c and 3.4 + 11i along c. Depending on the polarisation, it reflects 53% across c and 39% along c, a contrast of 15 points by the unrounded values.", "The absorption of a small sphere of it in water has no strong, clear peak between 0.5 and 5 eV, but rises to 62 μm² per μm³ by 5 eV. The sphere's plasmon needs ε₁ near −3.5 and a small ε₂.", "From 2.26 eV to 2.71 eV, ε₁ is negative for one polarisation and positive for another, and that is the widest of several such stretches. But to count as hyperbolic it has to be larger in size than ε₂ in both, and no such range is 0.05 eV wide. Within that stretch it comes nearest at 2.61 eV, where ε is −4.6 + 16i across c and 6.4 + 21i along c."]}, "run_times": {"this_property": ["r²SCAN single point with independent-particle optics (9 atoms, 396 k-points, 126 bands, k·p interpolation between the k-points): 81 s on 4 vCPUs (AMD EPYC)."]}}